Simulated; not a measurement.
{"series": "W on Ga in β-Ga₂O₃", "what_changes": "the dopant's concentration, and with it the shape of its ordered array", "about": "These values are gathered from the members' own records, and the series may have further members that aren't given here. A pair of members is compared in the methods that have both. The methods disagree on it if two put it in opposite orders, each by more than any stated margin, and it's otherwise too close to tell if one is within that margin. Signs are counted likewise. A percentage is null where the mean size is within the margin. Agreement between methods doesn't show that they're right.", "quantities": [{"quantity": "free electrons for each dopant, with holes negative", "methods_and_checks": ["Plane-wave PAW calculations in VASP 6.6.1 (our patched build) of ordered supercells with the undoped lattice, on r²SCAN's structures (with rVV10 in a layered host), with no spin–orbit coupling. Our own script unfolds their bands onto the host's."], "members": [{"member": "1.67% of the Ga sites (6.3×10²⁰ cm⁻³)", "note": "It takes the site Ga 4i, beside 6 O. In r²SCAN, TASK and LAK it has a moment. In r²SCAN and LAK its own states pin the Fermi level, so its carriers are a rough estimate, which is very sensitive to its bonds and the k-mesh. In TASK other states lie between the host's edges, so the cell's own gap is narrower.", "r²SCAN": 0.24, "TASK": 0.0, "LAK": 0.12}, {"member": "2.5% of the Ga sites (9.5×10²⁰ cm⁻³)", "note": "It takes the site Ga 4i, beside 6 O. In r²SCAN, TASK and LAK it has a moment. In r²SCAN and LAK its own states pin the Fermi level, so its carriers are a rough estimate, which is very sensitive to its bonds and the k-mesh. In TASK other states lie between the host's edges, so the cell's own gap is narrower.", "r²SCAN": 0.2, "TASK": 0.0, "LAK": 0.04}, {"member": "4.17% of the Ga sites (1.6×10²¹ cm⁻³)", "note": "It takes the site Ga 4i, beside 6 O. In HSE06, r²SCAN, TASK and LAK it has a moment. In r²SCAN and LAK its own states pin the Fermi level, so its carriers are a rough estimate, which is very sensitive to its bonds and the k-mesh. In HSE06 and TASK other states lie between the host's edges, so the cell's own gap is narrower.", "HSE06": 0.0, "r²SCAN": 0.12, "TASK": 0.0, "LAK": 0.05}, {"member": "8.33% of the Ga sites (3.2×10²¹ cm⁻³)", "note": "It takes the site Ga 4i, beside 6 O. In HSE06, r²SCAN, TASK and LAK it has a moment. In r²SCAN its own states pin the Fermi level, so its carriers are a rough estimate, which is very sensitive to its bonds and the k-mesh. In LAK a band edge isn't well defined. In HSE06 and TASK other states lie between the host's edges, so the cell's own gap is narrower.", "HSE06": 0.0, "r²SCAN": 0.05, "TASK": 0.0, "LAK": 0.0}], "agreement": {"margin": 0.15, "all methods": {"on_each_member's_sign": {"agree": 0, "disagree": 0, "too_close_to_tell": 4}, "on_each_pair's_order": {"agree": 0, "disagree": 0, "too_close_to_tell": 6}}, "TASK against r²SCAN": {"on_each_member's_sign": {"agree": 0, "disagree": 0, "too_close_to_tell": 4}, "on_each_pair's_order": {"agree": 0, "disagree": 0, "too_close_to_tell": 6}, "mean_difference": -0.152, "mean_absolute_difference_as_percent_of_the_mean_size": 100.0, "mean_absolute_difference_in_changes_between_members_as_percent_of_their_mean_size": null}, "LAK against r²SCAN": {"on_each_member's_sign": {"agree": 0, "disagree": 0, "too_close_to_tell": 4}, "on_each_pair's_order": {"agree": 0, "disagree": 0, "too_close_to_tell": 6}, "mean_difference": -0.1, "mean_absolute_difference_as_percent_of_the_mean_size": 65.6, "mean_absolute_difference_in_changes_between_members_as_percent_of_their_mean_size": null}, "HSE06 against r²SCAN": {"on_each_member's_sign": {"agree": 0, "disagree": 0, "too_close_to_tell": 2}, "on_each_pair's_order": {"agree": 0, "disagree": 0, "too_close_to_tell": 1}, "mean_difference": -0.085, "mean_absolute_difference_as_percent_of_the_mean_size": null, "mean_absolute_difference_in_changes_between_members_as_percent_of_their_mean_size": null}}}, {"quantity": "the gap between the cell's own filled and empty bands, at the undoped lattice, in eV", "methods_and_checks": ["Plane-wave PAW calculations in VASP 6.6.1 (our patched build) of ordered supercells with the undoped lattice, on r²SCAN's structures (with rVV10 in a layered host), with no spin–orbit coupling. Our own script unfolds their bands onto the host's. It's over the k-points that were run, and counts the dopant's own bands. It's negative where they overlap, and isn't given where the carriers are clearly free or a band is partly filled. "], "members": [{"member": "1.67% of the Ga sites (6.3×10²⁰ cm⁻³)", "note": "It takes the site Ga 4i, beside 6 O. In r²SCAN, TASK and LAK it has a moment. In r²SCAN and LAK its own states pin the Fermi level, so its carriers are a rough estimate, which is very sensitive to its bonds and the k-mesh. In TASK other states lie between the host's edges, so the cell's own gap is narrower.", "TASK": 0.237}, {"member": "2.5% of the Ga sites (9.5×10²⁰ cm⁻³)", "note": "It takes the site Ga 4i, beside 6 O. In r²SCAN, TASK and LAK it has a moment. In r²SCAN and LAK its own states pin the Fermi level, so its carriers are a rough estimate, which is very sensitive to its bonds and the k-mesh. In TASK other states lie between the host's edges, so the cell's own gap is narrower.", "TASK": 0.357}, {"member": "4.17% of the Ga sites (1.6×10²¹ cm⁻³)", "note": "It takes the site Ga 4i, beside 6 O. In HSE06, r²SCAN, TASK and LAK it has a moment. In r²SCAN and LAK its own states pin the Fermi level, so its carriers are a rough estimate, which is very sensitive to its bonds and the k-mesh. In HSE06 and TASK other states lie between the host's edges, so the cell's own gap is narrower.", "HSE06": 0.401, "TASK": 0.231}, {"member": "8.33% of the Ga sites (3.2×10²¹ cm⁻³)", "note": "It takes the site Ga 4i, beside 6 O. In HSE06, r²SCAN, TASK and LAK it has a moment. In r²SCAN its own states pin the Fermi level, so its carriers are a rough estimate, which is very sensitive to its bonds and the k-mesh. In LAK a band edge isn't well defined. In HSE06 and TASK other states lie between the host's edges, so the cell's own gap is narrower.", "HSE06": 0.61, "TASK": 0.431, "LAK": -0.068}], "agreement": {"margin": 0.01, "all methods": {"on_each_member's_sign": {"agree": 1, "disagree": 1}, "on_each_pair's_order": {"agree": 1, "disagree": 0}}, "HSE06 against TASK": {"on_each_member's_sign": {"agree": 2, "disagree": 0}, "on_each_pair's_order": {"agree": 1, "disagree": 0}, "mean_difference": 0.174, "mean_absolute_difference_as_percent_of_the_mean_size": 52.7, "mean_absolute_difference_in_changes_between_members_as_percent_of_their_mean_size": 4.5}}}, {"quantity": "the change in the gap between the host's band edges, at the undoped lattice, in eV", "methods_and_checks": ["Plane-wave PAW calculations in VASP 6.6.1 (our patched build) of ordered supercells with the undoped lattice, on r²SCAN's structures (with rVV10 in a layered host), with no spin–orbit coupling. Our own script unfolds their bands onto the host's. None of these functionals has the carriers' dynamical screening, which narrows a real doped crystal's gap, and only the hybrid has part of their exchange. The gap's narrowing by carriers missed our check: for Si in β-Ga₂O₃ and Zn in GaAs, HSE06 gave only about 12% of that inferred from measurements, and the meta-GGAs about 5%. For 11 isovalent dopants in tetrahedral hosts and In₂O₃, HSE06's change of gap, with the lattice free, always had the measured sign, and a median error of 0.02 eV, or 18% (15 to 34% in the meta-GGAs). It missed our check on the differences between one host's dopants. The array's shape matters. For 147 dopants in two shapes of cell, scaled to one concentration, r²SCAN's change of gap differed by a median of 0.012 eV (28% of it), and for one in ten by over 0.04 eV, or more than its own size. The edges are the host's own, at a point 0.70 Å⁻¹ from Γ and at Γ, and each is the mean of any states that the dopant splits, at one k-point of the cell. Its own states, a split-off one or another valley may lie further into the gap."], "members": [{"member": "1.67% of the Ga sites (6.3×10²⁰ cm⁻³)", "note": "It takes the site Ga 4i, beside 6 O. In r²SCAN, TASK and LAK it has a moment. In r²SCAN and LAK its own states pin the Fermi level, so its carriers are a rough estimate, which is very sensitive to its bonds and the k-mesh. In TASK other states lie between the host's edges, so the cell's own gap is narrower.", "r²SCAN": 0.063, "TASK": 0.061, "LAK": 0.06}, {"member": "2.5% of the Ga sites (9.5×10²⁰ cm⁻³)", "note": "It takes the site Ga 4i, beside 6 O. In r²SCAN, TASK and LAK it has a moment. In r²SCAN and LAK its own states pin the Fermi level, so its carriers are a rough estimate, which is very sensitive to its bonds and the k-mesh. In TASK other states lie between the host's edges, so the cell's own gap is narrower.", "r²SCAN": 0.108, "TASK": 0.091, "LAK": 0.085}, {"member": "4.17% of the Ga sites (1.6×10²¹ cm⁻³)", "note": "It takes the site Ga 4i, beside 6 O. In HSE06, r²SCAN, TASK and LAK it has a moment. In r²SCAN and LAK its own states pin the Fermi level, so its carriers are a rough estimate, which is very sensitive to its bonds and the k-mesh. In HSE06 and TASK other states lie between the host's edges, so the cell's own gap is narrower.", "HSE06": 0.15, "r²SCAN": 0.154, "TASK": 0.144, "LAK": 0.148}, {"member": "8.33% of the Ga sites (3.2×10²¹ cm⁻³)", "note": "It takes the site Ga 4i, beside 6 O. In HSE06, r²SCAN, TASK and LAK it has a moment. In r²SCAN its own states pin the Fermi level, so its carriers are a rough estimate, which is very sensitive to its bonds and the k-mesh. In LAK a band edge isn't well defined. In HSE06 and TASK other states lie between the host's edges, so the cell's own gap is narrower.", "HSE06": 0.304, "r²SCAN": 0.308, "TASK": 0.289}], "agreement": {"margin": 0.01, "all methods": {"on_each_member's_sign": {"agree": 4, "disagree": 0}, "on_each_pair's_order": {"agree": 6, "disagree": 0}}, "TASK against r²SCAN": {"on_each_member's_sign": {"agree": 4, "disagree": 0}, "on_each_pair's_order": {"agree": 6, "disagree": 0}, "mean_difference": -0.012, "mean_absolute_difference_as_percent_of_the_mean_size": 7.6, "mean_absolute_difference_in_changes_between_members_as_percent_of_their_mean_size": 7.4}, "LAK against r²SCAN": {"on_each_member's_sign": {"agree": 3, "disagree": 0}, "on_each_pair's_order": {"agree": 3, "disagree": 0}, "mean_difference": -0.0107, "mean_absolute_difference_as_percent_of_the_mean_size": 9.8, "mean_absolute_difference_in_changes_between_members_as_percent_of_their_mean_size": 22.0}, "HSE06 against r²SCAN": {"on_each_member's_sign": {"agree": 2, "disagree": 0}, "on_each_pair's_order": {"agree": 1, "disagree": 0}, "mean_difference": -0.004, "mean_absolute_difference_as_percent_of_the_mean_size": 1.7, "mean_absolute_difference_in_changes_between_members_as_percent_of_their_mean_size": 0.0}}}, {"quantity": "the change in the gap once the lattice is free, in eV", "methods_and_checks": ["Plane-wave PAW calculations in VASP 6.6.1 (our patched build) of ordered supercells with the undoped lattice, on r²SCAN's structures (with rVV10 in a layered host), with no spin–orbit coupling. Our own script unfolds their bands onto the host's. None of these functionals has the carriers' dynamical screening, which narrows a real doped crystal's gap, and only the hybrid has part of their exchange. The gap's narrowing by carriers missed our check: for Si in β-Ga₂O₃ and Zn in GaAs, HSE06 gave only about 12% of that inferred from measurements, and the meta-GGAs about 5%. For 11 isovalent dopants in tetrahedral hosts and In₂O₃, HSE06's change of gap, with the lattice free, always had the measured sign, and a median error of 0.02 eV, or 18% (15 to 34% in the meta-GGAs). It missed our check on the differences between one host's dopants. The array's shape matters. For 147 dopants in two shapes of cell, scaled to one concentration, r²SCAN's change of gap differed by a median of 0.012 eV (28% of it), and for one in ten by over 0.04 eV, or more than its own size. The edges are the host's own, at a point 0.70 Å⁻¹ from Γ and at Γ, and each is the mean of any states that the dopant splits, at one k-point of the cell. Its own states, a split-off one or another valley may lie further into the gap. To that is added the undoped host's change of gap, in r²SCAN, under the strain that would free the doped cell."], "members": [{"member": "1.67% of the Ga sites (6.3×10²⁰ cm⁻³)", "note": "It takes the site Ga 4i, beside 6 O. In r²SCAN, TASK and LAK it has a moment. In r²SCAN and LAK its own states pin the Fermi level, so its carriers are a rough estimate, which is very sensitive to its bonds and the k-mesh. In TASK other states lie between the host's edges, so the cell's own gap is narrower.", "r²SCAN": 0.021, "TASK": 0.019, "LAK": 0.018}, {"member": "2.5% of the Ga sites (9.5×10²⁰ cm⁻³)", "note": "It takes the site Ga 4i, beside 6 O. In r²SCAN, TASK and LAK it has a moment. In r²SCAN and LAK its own states pin the Fermi level, so its carriers are a rough estimate, which is very sensitive to its bonds and the k-mesh. In TASK other states lie between the host's edges, so the cell's own gap is narrower.", "r²SCAN": 0.048, "TASK": 0.03, "LAK": 0.025}, {"member": "4.17% of the Ga sites (1.6×10²¹ cm⁻³)", "note": "It takes the site Ga 4i, beside 6 O. In HSE06, r²SCAN, TASK and LAK it has a moment. In r²SCAN and LAK its own states pin the Fermi level, so its carriers are a rough estimate, which is very sensitive to its bonds and the k-mesh. In HSE06 and TASK other states lie between the host's edges, so the cell's own gap is narrower.", "HSE06": 0.045, "r²SCAN": 0.049, "TASK": 0.038, "LAK": 0.042}, {"member": "8.33% of the Ga sites (3.2×10²¹ cm⁻³)", "note": "It takes the site Ga 4i, beside 6 O. In HSE06, r²SCAN, TASK and LAK it has a moment. In r²SCAN its own states pin the Fermi level, so its carriers are a rough estimate, which is very sensitive to its bonds and the k-mesh. In LAK a band edge isn't well defined. In HSE06 and TASK other states lie between the host's edges, so the cell's own gap is narrower.", "HSE06": 0.106, "r²SCAN": 0.109, "TASK": 0.091}], "agreement": {"margin": 0.01, "all methods": {"on_each_member's_sign": {"agree": 4, "disagree": 0}, "on_each_pair's_order": {"agree": 4, "disagree": 0, "too_close_to_tell": 2}}, "TASK against r²SCAN": {"on_each_member's_sign": {"agree": 4, "disagree": 0}, "on_each_pair's_order": {"agree": 5, "disagree": 0, "too_close_to_tell": 1}, "mean_difference": -0.0123, "mean_absolute_difference_as_percent_of_the_mean_size": 21.6, "mean_absolute_difference_in_changes_between_members_as_percent_of_their_mean_size": 20.8}, "LAK against r²SCAN": {"on_each_member's_sign": {"agree": 3, "disagree": 0}, "on_each_pair's_order": {"agree": 1, "disagree": 0, "too_close_to_tell": 2}, "mean_difference": -0.011, "mean_absolute_difference_as_percent_of_the_mean_size": 28.0, "mean_absolute_difference_in_changes_between_members_as_percent_of_their_mean_size": 71.4}, "HSE06 against r²SCAN": {"on_each_member's_sign": {"agree": 2, "disagree": 0}, "on_each_pair's_order": {"agree": 1, "disagree": 0}, "mean_difference": -0.0035, "mean_absolute_difference_as_percent_of_the_mean_size": 4.4, "mean_absolute_difference_in_changes_between_members_as_percent_of_their_mean_size": 1.7}}}, {"quantity": "the Fermi level's depth into the conduction band, in eV", "methods_and_checks": ["Plane-wave PAW calculations in VASP 6.6.1 (our patched build) of ordered supercells with the undoped lattice, on r²SCAN's structures (with rVV10 in a layered host), with no spin–orbit coupling. Our own script unfolds their bands onto the host's. The rise of the absorption edge, or of the Fermi level over the valence edge, missed our check: for 10 donors in oxides and GaN, HSE06's was always above the measured one, by a median of 0.24 eV, or 82%, and the meta-GGAs' by 0.23 to 0.29 eV. It had the right order in 39 of the 41 pairs of one lab's samples that differ by over 0.05 eV. Between two shapes of cell, for 120 donors and acceptors in r²SCAN, the dopant's effect on the Fermi level differed by a median of 0.006 eV (2% of its depth), and for one in ten by over 0.04 eV (9%). Its effect on the mass differed by under 4% of the mass for nine in ten."], "members": [{"member": "1.67% of the Ga sites (6.3×10²⁰ cm⁻³)", "note": "It takes the site Ga 4i, beside 6 O. In r²SCAN, TASK and LAK it has a moment. In r²SCAN and LAK its own states pin the Fermi level, so its carriers are a rough estimate, which is very sensitive to its bonds and the k-mesh. In TASK other states lie between the host's edges, so the cell's own gap is narrower.", "r²SCAN": 0.364, "LAK": 0.229}, {"member": "2.5% of the Ga sites (9.5×10²⁰ cm⁻³)", "note": "It takes the site Ga 4i, beside 6 O. In r²SCAN, TASK and LAK it has a moment. In r²SCAN and LAK its own states pin the Fermi level, so its carriers are a rough estimate, which is very sensitive to its bonds and the k-mesh. In TASK other states lie between the host's edges, so the cell's own gap is narrower.", "r²SCAN": 0.405, "LAK": 0.147}, {"member": "4.17% of the Ga sites (1.6×10²¹ cm⁻³)", "note": "It takes the site Ga 4i, beside 6 O. In HSE06, r²SCAN, TASK and LAK it has a moment. In r²SCAN and LAK its own states pin the Fermi level, so its carriers are a rough estimate, which is very sensitive to its bonds and the k-mesh. In HSE06 and TASK other states lie between the host's edges, so the cell's own gap is narrower.", "r²SCAN": 0.402, "LAK": 0.23}, {"member": "8.33% of the Ga sites (3.2×10²¹ cm⁻³)", "note": "It takes the site Ga 4i, beside 6 O. In HSE06, r²SCAN, TASK and LAK it has a moment. In r²SCAN its own states pin the Fermi level, so its carriers are a rough estimate, which is very sensitive to its bonds and the k-mesh. In LAK a band edge isn't well defined. In HSE06 and TASK other states lie between the host's edges, so the cell's own gap is narrower.", "r²SCAN": 0.349}], "agreement": {"margin": 0.03, "LAK against r²SCAN": {"on_each_member's_sign": {"agree": 3, "disagree": 0}, "on_each_pair's_order": {"agree": 0, "disagree": 1, "too_close_to_tell": 2}, "mean_difference": -0.188, "mean_absolute_difference_as_percent_of_the_mean_size": 48.2, "mean_absolute_difference_in_changes_between_members_as_percent_of_their_mean_size": null}}}, {"quantity": "the rise of the vertical absorption edge with electrons, at the undoped lattice, in eV", "methods_and_checks": ["Plane-wave PAW calculations in VASP 6.6.1 (our patched build) of ordered supercells with the undoped lattice, on r²SCAN's structures (with rVV10 in a layered host), with no spin–orbit coupling. Our own script unfolds their bands onto the host's. None of these functionals has the carriers' dynamical screening, which narrows a real doped crystal's gap, and only the hybrid has part of their exchange. The rise of the absorption edge, or of the Fermi level over the valence edge, missed our check: for 10 donors in oxides and GaN, HSE06's was always above the measured one, by a median of 0.24 eV, or 82%, and the meta-GGAs' by 0.23 to 0.29 eV. It had the right order in 39 of the 41 pairs of one lab's samples that differ by over 0.05 eV."], "members": [{"member": "1.67% of the Ga sites (6.3×10²⁰ cm⁻³)", "note": "It takes the site Ga 4i, beside 6 O. In r²SCAN, TASK and LAK it has a moment. In r²SCAN and LAK its own states pin the Fermi level, so its carriers are a rough estimate, which is very sensitive to its bonds and the k-mesh. In TASK other states lie between the host's edges, so the cell's own gap is narrower.", "r²SCAN": 0.424, "LAK": 0.285}, {"member": "2.5% of the Ga sites (9.5×10²⁰ cm⁻³)", "note": "It takes the site Ga 4i, beside 6 O. In r²SCAN, TASK and LAK it has a moment. In r²SCAN and LAK its own states pin the Fermi level, so its carriers are a rough estimate, which is very sensitive to its bonds and the k-mesh. In TASK other states lie between the host's edges, so the cell's own gap is narrower.", "r²SCAN": 0.508, "LAK": 0.226}, {"member": "4.17% of the Ga sites (1.6×10²¹ cm⁻³)", "note": "It takes the site Ga 4i, beside 6 O. In HSE06, r²SCAN, TASK and LAK it has a moment. In r²SCAN and LAK its own states pin the Fermi level, so its carriers are a rough estimate, which is very sensitive to its bonds and the k-mesh. In HSE06 and TASK other states lie between the host's edges, so the cell's own gap is narrower.", "r²SCAN": 0.548, "LAK": 0.368}, {"member": "8.33% of the Ga sites (3.2×10²¹ cm⁻³)", "note": "It takes the site Ga 4i, beside 6 O. In HSE06, r²SCAN, TASK and LAK it has a moment. In r²SCAN its own states pin the Fermi level, so its carriers are a rough estimate, which is very sensitive to its bonds and the k-mesh. In LAK a band edge isn't well defined. In HSE06 and TASK other states lie between the host's edges, so the cell's own gap is narrower.", "r²SCAN": 0.636}], "agreement": {"margin": 0.03, "LAK against r²SCAN": {"on_each_member's_sign": {"agree": 3, "disagree": 0}, "on_each_pair's_order": {"agree": 2, "disagree": 1}, "mean_difference": -0.2, "mean_absolute_difference_as_percent_of_the_mean_size": 40.6, "mean_absolute_difference_in_changes_between_members_as_percent_of_their_mean_size": 115.3}}}, {"quantity": "the lattice's mean linear strain over the dopants' density, in Å³", "methods_and_checks": ["r²SCAN in VASP 6.6.1 (our patched build): the stress of an ordered supercell, relaxed at the undoped lattice, over the host's stiffness. Against measured lattices, for 17 dopants in Si, Ge, diamond, GaAs, GaSb and two oxides, the median error in the strain over the dopants' density was 0.25 Å³, or 9%, with every sign right, which passed our check. In those oxides, Nb's in SrTiO₃ was 1% too large, and Sn's in In₂O₃ 37% too small. It has no layered host. "], "members": [{"member": "1.67% of the Ga sites (6.3×10²⁰ cm⁻³)", "note": "It takes the site Ga 4i, beside 6 O. In r²SCAN, TASK and LAK it has a moment. In r²SCAN and LAK its own states pin the Fermi level, so its carriers are a rough estimate, which is very sensitive to its bonds and the k-mesh. In TASK other states lie between the host's edges, so the cell's own gap is narrower.", "r²SCAN": 2.88}, {"member": "2.5% of the Ga sites (9.5×10²⁰ cm⁻³)", "note": "It takes the site Ga 4i, beside 6 O. In r²SCAN, TASK and LAK it has a moment. In r²SCAN and LAK its own states pin the Fermi level, so its carriers are a rough estimate, which is very sensitive to its bonds and the k-mesh. In TASK other states lie between the host's edges, so the cell's own gap is narrower.", "r²SCAN": 2.74}, {"member": "4.17% of the Ga sites (1.6×10²¹ cm⁻³)", "note": "It takes the site Ga 4i, beside 6 O. In HSE06, r²SCAN, TASK and LAK it has a moment. In r²SCAN and LAK its own states pin the Fermi level, so its carriers are a rough estimate, which is very sensitive to its bonds and the k-mesh. In HSE06 and TASK other states lie between the host's edges, so the cell's own gap is narrower.", "r²SCAN": 2.87}, {"member": "8.33% of the Ga sites (3.2×10²¹ cm⁻³)", "note": "It takes the site Ga 4i, beside 6 O. In HSE06, r²SCAN, TASK and LAK it has a moment. In r²SCAN its own states pin the Fermi level, so its carriers are a rough estimate, which is very sensitive to its bonds and the k-mesh. In LAK a band edge isn't well defined. In HSE06 and TASK other states lie between the host's edges, so the cell's own gap is narrower.", "r²SCAN": 2.71}]}]}